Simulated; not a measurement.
{"material": "amorphous Y₂Zr₂O₇ on Ge", "family": "amorphous insulators on silicon, germanium and other cubic channels", "design": {"channel": "Ge", "host": "Zr", "guest": "Y", "share": 0.5, "nitrogen": 0}, "what": "one periodic stack of amorphous Y₂Zr₂O₇ and Ge(001), with two interfaces", "formula": "Y22Zr22Ge88O93", "method": "A stack is periodic, with two abrupt interfaces on Ge(001), and has no native oxide, interlayer, hydrogen or fixed charge. The insulator has just enough extra anions to take the electrons of the faces' cut bonds. The insulator was melted and quenched between the faces by the learned potential PET-MAD, with every mass set to 25 u, under restraints that keep the channel whole, its back bonds free of anions, the anions apart and the film unpolarised. Then r²SCAN relaxed it for up to about eight steps at one k-point, with the channel's inner planes held, and lined up the two sides by the potentials at their atoms. The insulator's edges are medians over 6 cells of the glass alone, which PET-MAD quenched and r²SCAN relaxed. They are from PBE0 with 1/ε∞ of exact exchange, in one snapshot of PET-MAD's zero-point and 300 K vibrations. The channel's edges are HSE06's at r²SCAN's lattice, with the valence edge raised as spin–orbit coupling raises r²SCAN's. The code is our DFT code, but for the channel's lattice and spin–orbit shift and the glass's ε∞, which are VASP's.", "check_against_measurements": {"summary": "This method failed its check, against internal photoemission from one group on 12 channels and photoemission from seven groups on silicon. Between channels, a change in the insulator's conduction edge over the channel's valence edge was 0.68 eV off (root mean square), where 0.5 was allowed and predicting no change gives 0.70. A change of insulator was 0.69 eV off for electrons, against 0.64, and 0.87 for holes, against 0.92. Without silica, both were about twice as far off as predicting no change. Against internal photoemission, the conduction edges of insulators other than silica lay 0.5 eV too low on silicon, on average, and 0.5 eV too high on germanium. Barriers for holes were 0.7 eV too high on average, and Al₂O₃'s and HfO₂'s on silicon 0.9 to 2.3 eV too high. Nine of the alloy channels weren't compared, SiGe among them. The channel's gap, which the barrier for electrons subtracts, is unchecked, as are the density, the permittivity and the bonds.", "properties": {}}, "caveats": ["The potential feels no long-range field, and it sets where the ions near the interface end up, and so the interface's dipole. Melting eight pairs again in r²SCAN moved their mean barriers by up to 0.7 eV, and the standard errors leave that out.", "A stack has a gap if r²SCAN gives it over 0.3 eV at its one k-point. The others are averaged in, and the mean is unsound if they are the majority.", "By our own rule, a cell is partly crystallised if its cations' strongest Bragg peak is over half a perfect crystal's. Glassy ones have 0.15 to 0.4 of it, and some lie between.", "The hybrid's gaps of these glasses can miss those of real films by about 2 eV either way. Silica's is 9.9 eV against a measured 8.9 (Afanas'ev and Stesmans, 2000)."], "this_stack": {"electron_barrier_ev": 2.564, "hole_barrier_ev": 2.544, "r2scan_gap_at_one_k_point_ev": 0.866}, "mean_of_all_stacks": {"electron_barrier_ev": 2.474, "hole_barrier_ev": 2.634, "percent_with_a_gap": 100.0}, "partly_crystallised": false, "strongest_bragg_peak_of_the_cations": 0.266, "mean_atom_of_the_channel_faces": {"bonds_to_insulator_anions": 2.062, "bonds_to_insulator_cations": 0.0, "bonds_along_the_face": 0.0, "share_with_under_four_bonds": 0.0}, "largest_force_left_ev_angstrom": 0.04, "quench_ps": 13.8, "structure_from_learned_potential": {"lattice_angstrom": [[11.361, 0.0, 0.0], [0.0, 11.361, 0.0], [0.0, 0.0, 31.424]], "sites_fractional": [["Ge", 0.9856, 0.9854, 0.4592], ["Ge", 0.2567, 0.2828, 0.4536], ["Ge", 0.9957, 0.5129, 0.4496], ["Ge", 0.2145, 0.709, 0.4502], ["Ge", 0.511, 0.0173, 0.4416], ["Ge", 0.7184, 0.2216, 0.4593], ["Ge", 0.4754, 0.4848, 0.4546], ["Ge", 0.7625, 0.7911, 0.4544], ["Ge", 0.1175, 0.3821, 0.4059], ["Ge", 0.3647, 0.1374, 0.4064], ["Ge", 0.1203, 0.8735, 0.4106], ["Ge", 0.368, 0.6168, 0.4055], ["Ge", 0.6212, 0.3726, 0.4119], ["Ge", 0.8732, 0.1257, 0.4127], ["Ge", 0.6291, 0.8795, 0.4017], ["Ge", 0.862, 0.6354, 0.4093], ["Ge", 0.997, 0.2473, 0.364], ["Ge", 0.2464, 0.9989, 0.3639], ["Ge", 0.9962, 0.751, 0.3632], ["Ge", 0.2466, 0.4968, 0.3598], ["Ge", 0.4997, 0.2531, 0.3624], ["Ge", 0.7562, 0.0061, 0.361], ["Ge", 0.4976, 0.7471, 0.3621], ["Ge", 0.7456, 0.4997, 0.3649], ["Ge", 0.125, 0.125, 0.3163], ["Ge", 0.375, 0.375, 0.3163], ["Ge", 0.125, 0.625, 0.3163], ["Ge", 0.375, 0.875, 0.3163], ["Ge", 0.625, 0.125, 0.3163], ["Ge", 0.875, 0.375, 0.3163], ["Ge", 0.625, 0.625, 0.3163], ["Ge", 0.875, 0.875, 0.3163], ["Ge", 0.0, 0.0, 0.2711], ["Ge", 0.25, 0.25, 0.2711], ["Ge", 0.0, 0.5, 0.2711], ["Ge", 0.25, 0.75, 0.2711], ["Ge", 0.5, 0.0, 0.2711], ["Ge", 0.75, 0.25, 0.2711], ["Ge", 0.5, 0.5, 0.2711], ["Ge", 0.75, 0.75, 0.2711], ["Ge", 0.125, 0.375, 0.226], ["Ge", 0.375, 0.125, 0.226], ["Ge", 0.125, 0.875, 0.226], ["Ge", 0.375, 0.625, 0.226], ["Ge", 0.625, 0.375, 0.226], ["Ge", 0.875, 0.125, 0.226], ["Ge", 0.625, 0.875, 0.226], ["Ge", 0.875, 0.625, 0.226], ["Ge", 0.0, 0.25, 0.1808], ["Ge", 0.25, 0.0, 0.1808], ["Ge", 0.0, 0.75, 0.1808], ["Ge", 0.25, 0.5, 0.1808], ["Ge", 0.5, 0.25, 0.1808], ["Ge", 0.75, 0.0, 0.1808], ["Ge", 0.5, 0.75, 0.1808], ["Ge", 0.75, 0.5, 0.1808], ["Ge", 0.125, 0.125, 0.1356], ["Ge", 0.375, 0.375, 0.1356], ["Ge", 0.125, 0.625, 0.1356], ["Ge", 0.375, 0.875, 0.1356], ["Ge", 0.625, 0.125, 0.1356], ["Ge", 0.875, 0.375, 0.1356], ["Ge", 0.625, 0.625, 0.1356], ["Ge", 0.875, 0.875, 0.1356], ["Ge", 0.0049, 0.9946, 0.0874], ["Ge", 0.2508, 0.2475, 0.0901], ["Ge", 0.9996, 0.5028, 0.0903], ["Ge", 0.2622, 0.7377, 0.0899], ["Ge", 0.5057, 0.996, 0.0892], ["Ge", 0.7561, 0.247, 0.0917], ["Ge", 0.5056, 0.4965, 0.0885], ["Ge", 0.7537, 0.752, 0.0861], ["Ge", 0.1224, 0.373, 0.0471], ["Ge", 0.3827, 0.1257, 0.0462], ["Ge", 0.1411, 0.8626, 0.0459], ["Ge", 0.3883, 0.619, 0.0392], ["Ge", 0.6281, 0.3629, 0.0461], ["Ge", 0.8767, 0.1265, 0.0442], ["Ge", 0.6286, 0.8775, 0.0385], ["Ge", 0.8894, 0.6315, 0.0408], ["Ge", 0.983, 0.2705, 0.9995], ["Ge", 0.2825, 0.9742, 0.0033], ["Ge", 0.0555, 0.7204, 0.9943], ["Ge", 0.2471, 0.4886, 0.9999], ["Ge", 0.5047, 0.2413, 0.9951], ["Ge", 0.7368, 0.0305, 0.9958], ["Ge", 0.4919, 0.7669, 0.9892], ["Ge", 0.7644, 0.4882, 0.0035], ["O", 0.9184, 0.4363, 0.4883], ["Zr", 0.2523, 0.4304, 0.7408], ["O", 0.3242, 0.549, 0.882], ["O", 0.1136, 0.5195, 0.7693], ["O", 0.9465, 0.068, 0.7555], ["O", 0.2329, 0.3552, 0.6114], ["O", 0.5845, 0.9936, 0.5613], ["Y", 0.5272, 0.2434, 0.7446], ["O", 0.0878, 0.8233, 0.6192], ["Y", 0.7506, 0.7903, 0.683], ["O", 0.881, 0.4158, 0.7337], ["O", 0.6988, 0.1137, 0.8771], ["O", 0.4186, 0.4815, 0.5767], ["O", 0.3743, 0.8495, 0.5643], ["O", 0.5386, 0.7174, 0.9385], ["Zr", 0.778, 0.956, 0.8907], ["O", 0.6237, 0.4183, 0.8107], ["O", 0.2544, 0.123, 0.5687], ["O", 0.0312, 0.2543, 0.9472], ["O", 0.55, 0.2756, 0.889], ["Zr", 0.7485, 0.0132, 0.7745], ["O", 0.0485, 0.48, 0.8962], ["O", 0.6206, 0.9268, 0.8072], ["Y", 0.0416, 0.0456, 0.8208], ["O", 0.7533, 0.2472, 0.5144], ["O", 0.576, 0.8442, 0.719], ["Zr", 0.6761, 0.636, 0.8967], ["O", 0.1557, 0.9923, 0.6949], ["O", 0.614, 0.4487, 0.6377], ["O", 0.1745, 0.7508, 0.7177], ["O", 0.0952, 0.6565, 0.844], ["O", 0.4047, 0.1291, 0.7052], ["O", 0.2149, 0.0739, 0.7848], ["O", 0.8741, 0.382, 0.9827], ["O", 0.5681, 0.7141, 0.5697], ["Y", 0.9155, 0.7744, 0.8263], ["O", 0.637, 0.3885, 0.7188], ["Zr", 0.089, 0.1531, 0.5541], ["Y", 0.994, 0.8979, 0.7247], ["O", 0.8966, 0.6106, 0.7862], ["Y", 0.7376, 0.5138, 0.7669], ["O", 0.1033, 0.6124, 0.4709], ["O", 0.8578, 0.9591, 0.6735], ["O", 0.0404, 0.0355, 0.5083], ["Zr", 0.8613, 0.0989, 0.6372], ["Y", 0.409, 0.0336, 0.5433], ["O", 0.0621, 0.6211, 0.5729], ["O", 0.621, 0.1313, 0.9747], ["Zr", 0.6613, 0.1543, 0.5747], ["O", 0.942, 0.4955, 0.6469], ["Zr", 0.885, 0.4314, 0.914], ["O", 0.3831, 0.8786, 0.9736], ["Y", 0.2111, 0.7149, 0.7867], ["O", 0.8143, 0.854, 0.7536], ["Zr", 0.9655, 0.6703, 0.6217], ["O", 0.3707, 0.3789, 0.4772], ["Y", 0.7799, 0.3887, 0.6645], ["O", 0.0226, 0.287, 0.8013], ["O", 0.53, 0.1877, 0.8092], ["O", 0.5057, 0.3861, 0.9727], ["Zr", 0.5404, 0.1019, 0.91], ["O", 0.8335, 0.3224, 0.8719], ["O", 0.6436, 0.0913, 0.7299], ["O", 0.0612, 0.8588, 0.7906], ["O", 0.8478, 0.9851, 0.8293], ["O", 0.3287, 0.2816, 0.7653], ["O", 0.2567, 0.794, 0.892], ["Y", 0.7234, 0.8624, 0.5681], ["O", 0.6612, 0.1264, 0.6375], ["Zr", 0.583, 0.5383, 0.584], ["Y", 0.3428, 0.1628, 0.8289], ["O", 0.1925, 0.0278, 0.9607], ["O", 0.8096, 0.0364, 0.5777], ["O", 0.5222, 0.5682, 0.4976], ["Zr", 0.9318, 0.2468, 0.7505], ["O", 0.4943, 0.2111, 0.5582], ["O", 0.3836, 0.7969, 0.8041], ["Y", 0.997, 0.5665, 0.717], ["O", 0.1682, 0.0786, 0.8758], ["O", 0.9483, 0.73, 0.6856], ["Zr", 0.4298, 0.3958, 0.9137], ["O", 0.7954, 0.2783, 0.5989], ["Y", 0.3351, 0.3184, 0.5546], ["O", 0.5657, 0.6147, 0.7601], ["Y", 0.4517, 0.8367, 0.8792], ["O", 0.8237, 0.9898, 0.9523], ["Zr", 0.1759, 0.6189, 0.8997], ["O", 0.8962, 0.2356, 0.6798], ["O", 0.2817, 0.7371, 0.4993], ["O", 0.7299, 0.5968, 0.698], ["Zr", 0.6778, 0.2653, 0.84], ["O", 0.7517, 0.5406, 0.9499], ["O", 0.3776, 0.9071, 0.6566], ["Y", 0.5443, 0.0105, 0.679], ["O", 0.2003, 0.2472, 0.5037], ["Y", 0.4799, 0.7556, 0.509], ["O", 0.4091, 0.1881, 0.9498], ["O", 0.3297, 0.5501, 0.779], ["O", 0.4375, 0.9392, 0.4822], ["Y", 0.4745, 0.5418, 0.8241], ["O", 0.6046, 0.9326, 0.9104], ["O", 0.8237, 0.5542, 0.8715], ["O", 0.4134, 0.0278, 0.8749], ["Y", 0.0685, 0.3275, 0.6439], ["O", 0.4933, 0.6299, 0.6443], ["O", 0.6775, 0.7872, 0.5007], ["Zr", 0.856, 0.3729, 0.5449], ["O", 0.0579, 0.7763, 0.9422], ["O", 0.7405, 0.4965, 0.5602], ["O", 0.7779, 0.2119, 0.7864], ["Y", 0.0038, 0.4772, 0.824], ["Y", 0.1904, 0.7505, 0.5635], ["O", 0.1601, 0.4873, 0.6848], ["O", 0.0289, 0.1334, 0.6149], ["O", 0.395, 0.4532, 0.6989], ["Y", 0.3105, 0.5128, 0.6383], ["Zr", 0.4615, 0.7899, 0.6179], ["O", 0.3118, 0.2976, 0.8764], ["O", 0.6177, 0.8652, 0.6347], ["O", 0.9978, 0.9124, 0.8765], ["O", 0.778, 0.7821, 0.8794], ["O", 0.1558, 0.602, 0.9741], ["Zr", 0.2126, 0.8409, 0.6655], ["O", 0.8129, 0.7373, 0.6103], ["O", 0.6089, 0.1123, 0.4707], ["O", 0.8787, 0.8798, 0.4766], ["O", 0.5716, 0.7019, 0.8445], ["Zr", 0.5566, 0.5367, 0.6952], ["Zr", 0.5449, 0.7939, 0.7784], ["O", 0.2712, 0.4026, 0.9541], ["O", 0.285, 0.7041, 0.6236], ["O", 0.1272, 0.2652, 0.713], ["Zr", 0.2378, 0.1305, 0.7262], ["Y", 0.2122, 0.2113, 0.9275], ["O", 0.5538, 0.5064, 0.8893], ["Zr", 0.1415, 0.9198, 0.9093], ["O", 0.0175, 0.3155, 0.5629]]}, "structure_after_r2scan": {"lattice_angstrom": [[11.361, 0.0, 0.0], [0.0, 11.361, 0.0], [0.0, 0.0, 31.424]], "sites_fractional": [["Ge", 0.9843, 0.9837, 0.4579], ["Ge", 0.2586, 0.2816, 0.453], ["Ge", 0.996, 0.5138, 0.449], ["Ge", 0.2136, 0.7091, 0.4501], ["Ge", 0.5097, 0.0172, 0.441], ["Ge", 0.7169, 0.2197, 0.4579], ["Ge", 0.4738, 0.4852, 0.4547], ["Ge", 0.7601, 0.7917, 0.4533], ["Ge", 0.1176, 0.3814, 0.4063], ["Ge", 0.3649, 0.1371, 0.406], ["Ge", 0.1206, 0.8731, 0.4106], ["Ge", 0.3668, 0.6166, 0.4057], ["Ge", 0.6208, 0.3738, 0.4126], ["Ge", 0.8728, 0.1254, 0.4126], ["Ge", 0.6278, 0.8809, 0.4011], ["Ge", 0.8615, 0.635, 0.4093], ["Ge", 0.9971, 0.2472, 0.3633], ["Ge", 0.2463, 0.9985, 0.3632], ["Ge", 0.9959, 0.751, 0.3628], ["Ge", 0.2461, 0.496, 0.3595], ["Ge", 0.5003, 0.2537, 0.3622], ["Ge", 0.7566, 0.0065, 0.3603], ["Ge", 0.497, 0.7466, 0.3617], ["Ge", 0.7458, 0.4995, 0.3642], ["Ge", 0.125, 0.125, 0.3163], ["Ge", 0.375, 0.375, 0.3163], ["Ge", 0.125, 0.625, 0.3163], ["Ge", 0.375, 0.875, 0.3163], ["Ge", 0.625, 0.125, 0.3163], ["Ge", 0.875, 0.375, 0.3163], ["Ge", 0.625, 0.625, 0.3163], ["Ge", 0.875, 0.875, 0.3163], ["Ge", 0.0, 0.0, 0.2711], ["Ge", 0.25, 0.25, 0.2711], ["Ge", 0.0, 0.5, 0.2711], ["Ge", 0.25, 0.75, 0.2711], ["Ge", 0.5, 0.0, 0.2711], ["Ge", 0.75, 0.25, 0.2711], ["Ge", 0.5, 0.5, 0.2711], ["Ge", 0.75, 0.75, 0.2711], ["Ge", 0.125, 0.375, 0.226], ["Ge", 0.375, 0.125, 0.226], ["Ge", 0.125, 0.875, 0.226], ["Ge", 0.375, 0.625, 0.226], ["Ge", 0.625, 0.375, 0.226], ["Ge", 0.875, 0.125, 0.226], ["Ge", 0.625, 0.875, 0.226], ["Ge", 0.875, 0.625, 0.226], ["Ge", 0.0, 0.25, 0.1808], ["Ge", 0.25, 0.0, 0.1808], ["Ge", 0.0, 0.75, 0.1808], ["Ge", 0.25, 0.5, 0.1808], ["Ge", 0.5, 0.25, 0.1808], ["Ge", 0.75, 0.0, 0.1808], ["Ge", 0.5, 0.75, 0.1808], ["Ge", 0.75, 0.5, 0.1808], ["Ge", 0.125, 0.125, 0.1356], ["Ge", 0.375, 0.375, 0.1356], ["Ge", 0.125, 0.625, 0.1356], ["Ge", 0.375, 0.875, 0.1356], ["Ge", 0.625, 0.125, 0.1356], ["Ge", 0.875, 0.375, 0.1356], ["Ge", 0.625, 0.625, 0.1356], ["Ge", 0.875, 0.875, 0.1356], ["Ge", 0.0027, 0.9954, 0.0881], ["Ge", 0.2495, 0.2473, 0.0906], ["Ge", 0.9982, 0.5034, 0.0908], ["Ge", 0.2607, 0.7381, 0.0899], ["Ge", 0.5034, 0.9969, 0.0895], ["Ge", 0.7547, 0.2487, 0.0919], ["Ge", 0.5051, 0.4968, 0.0887], ["Ge", 0.7528, 0.7529, 0.0866], ["Ge", 0.1188, 0.372, 0.0478], ["Ge", 0.3798, 0.1264, 0.0459], ["Ge", 0.1367, 0.8625, 0.0461], ["Ge", 0.385, 0.6167, 0.0389], ["Ge", 0.6253, 0.3622, 0.046], ["Ge", 0.8735, 0.1263, 0.0443], ["Ge", 0.626, 0.8776, 0.0389], ["Ge", 0.8855, 0.6295, 0.0407], ["Ge", 0.9789, 0.2711, 0.0003], ["Ge", 0.278, 0.9737, 0.0042], ["Ge", 0.0521, 0.7195, 0.995], ["Ge", 0.2411, 0.4876, 0.0008], ["Ge", 0.5018, 0.2417, 0.9954], ["Ge", 0.732, 0.0305, 0.9965], ["Ge", 0.4871, 0.7676, 0.9906], ["Ge", 0.7612, 0.4856, 0.004], ["O", 0.9193, 0.4389, 0.4884], ["Zr", 0.2466, 0.4295, 0.7401], ["O", 0.3133, 0.5493, 0.8827], ["O", 0.1063, 0.5148, 0.7692], ["O", 0.9379, 0.0629, 0.7553], ["O", 0.2301, 0.3536, 0.6123], ["O", 0.5807, 0.9918, 0.561], ["Y", 0.5244, 0.2411, 0.7462], ["O", 0.085, 0.8224, 0.6194], ["Y", 0.7473, 0.7868, 0.683], ["O", 0.8723, 0.4093, 0.7337], ["O", 0.6966, 0.1145, 0.8783], ["O", 0.4138, 0.4809, 0.5767], ["O", 0.3722, 0.8495, 0.5638], ["O", 0.5315, 0.7198, 0.9395], ["Zr", 0.7748, 0.9553, 0.8906], ["O", 0.6107, 0.4115, 0.8095], ["O", 0.2513, 0.1209, 0.57], ["O", 0.0315, 0.2437, 0.9498], ["O", 0.5472, 0.2763, 0.8898], ["Zr", 0.7439, 0.0075, 0.7737], ["O", 0.0379, 0.4822, 0.8973], ["O", 0.6155, 0.9226, 0.8066], ["Y", 0.0336, 0.0442, 0.8208], ["O", 0.7527, 0.2453, 0.513], ["O", 0.5725, 0.8435, 0.7189], ["Zr", 0.6645, 0.6395, 0.8974], ["O", 0.1524, 0.9944, 0.6951], ["O", 0.6107, 0.448, 0.6368], ["O", 0.1736, 0.7565, 0.7178], ["O", 0.086, 0.6544, 0.8437], ["O", 0.4024, 0.1272, 0.7066], ["O", 0.208, 0.0734, 0.7848], ["O", 0.8699, 0.3804, 0.982], ["O", 0.5656, 0.7138, 0.5692], ["Y", 0.9064, 0.77, 0.8255], ["O", 0.6309, 0.3845, 0.7177], ["Zr", 0.087, 0.1497, 0.5535], ["Y", 0.9917, 0.8949, 0.7243], ["O", 0.889, 0.6025, 0.787], ["Y", 0.7289, 0.5082, 0.7668], ["O", 0.1023, 0.6134, 0.471], ["O", 0.8552, 0.9556, 0.6732], ["O", 0.0399, 0.0322, 0.5072], ["Zr", 0.8584, 0.0949, 0.6364], ["Y", 0.4048, 0.0336, 0.5427], ["O", 0.0717, 0.6131, 0.5772], ["O", 0.6171, 0.1305, 0.9751], ["Zr", 0.6594, 0.152, 0.5735], ["O", 0.9359, 0.4912, 0.6471], ["Zr", 0.873, 0.437, 0.9133], ["O", 0.3784, 0.8777, 0.9757], ["Y", 0.2046, 0.7144, 0.7867], ["O", 0.8111, 0.8478, 0.7535], ["Zr", 0.9652, 0.6666, 0.6229], ["O", 0.3699, 0.3788, 0.4767], ["Y", 0.7745, 0.3829, 0.6636], ["O", 0.0166, 0.2791, 0.8009], ["O", 0.5241, 0.1805, 0.8106], ["O", 0.5028, 0.3861, 0.9724], ["Zr", 0.5358, 0.1023, 0.9104], ["O", 0.8292, 0.3292, 0.8691], ["O", 0.6402, 0.0891, 0.73], ["O", 0.0535, 0.8566, 0.7912], ["O", 0.8411, 0.983, 0.8287], ["O", 0.3245, 0.2819, 0.7657], ["O", 0.2472, 0.7964, 0.8916], ["Y", 0.7204, 0.8589, 0.5681], ["O", 0.66, 0.1262, 0.6367], ["Zr", 0.579, 0.5372, 0.5827], ["Y", 0.3351, 0.1611, 0.829], ["O", 0.1901, 0.0254, 0.9609], ["O", 0.8065, 0.0327, 0.5771], ["O", 0.5183, 0.5671, 0.4985], ["Zr", 0.9247, 0.2413, 0.7498], ["O", 0.4916, 0.21, 0.5579], ["O", 0.3758, 0.799, 0.8036], ["Y", 0.9869, 0.5594, 0.7174], ["O", 0.1606, 0.0779, 0.8759], ["O", 0.9456, 0.725, 0.6861], ["Zr", 0.4249, 0.3953, 0.9141], ["O", 0.7946, 0.2757, 0.5976], ["Y", 0.3318, 0.3169, 0.5553], ["O", 0.5594, 0.6123, 0.7604], ["Y", 0.4432, 0.8395, 0.8783], ["O", 0.8167, 0.987, 0.9531], ["Zr", 0.1663, 0.6215, 0.8998], ["O", 0.8926, 0.2309, 0.6794], ["O", 0.279, 0.738, 0.4995], ["O", 0.726, 0.5939, 0.6991], ["Zr", 0.6725, 0.2619, 0.84], ["O", 0.7423, 0.5406, 0.951], ["O", 0.3766, 0.9093, 0.6559], ["Y", 0.5426, 0.0111, 0.6784], ["O", 0.2062, 0.2384, 0.5029], ["Y", 0.4775, 0.7562, 0.5086], ["O", 0.4059, 0.1878, 0.9506], ["O", 0.3216, 0.5505, 0.7789], ["O", 0.4369, 0.9388, 0.4818], ["Y", 0.4665, 0.5399, 0.8236], ["O", 0.5981, 0.9336, 0.9101], ["O", 0.8117, 0.559, 0.8725], ["O", 0.4051, 0.0295, 0.8764], ["Y", 0.0648, 0.3251, 0.6436], ["O", 0.491, 0.6293, 0.6439], ["O", 0.6758, 0.7861, 0.4999], ["Zr", 0.8541, 0.3711, 0.5438], ["O", 0.0519, 0.7746, 0.9428], ["O", 0.7354, 0.4925, 0.5589], ["O", 0.7707, 0.2096, 0.7863], ["Y", 0.9986, 0.4706, 0.8239], ["Y", 0.1887, 0.7503, 0.5641], ["O", 0.1537, 0.4884, 0.6845], ["O", 0.0251, 0.1312, 0.6141], ["O", 0.3885, 0.4566, 0.6985], ["Y", 0.3035, 0.5148, 0.6379], ["Zr", 0.4595, 0.7896, 0.6176], ["O", 0.3081, 0.2968, 0.8767], ["O", 0.6167, 0.8637, 0.6345], ["O", 0.9852, 0.9149, 0.8786], ["O", 0.769, 0.7826, 0.8787], ["O", 0.1512, 0.6016, 0.9749], ["Zr", 0.2114, 0.8448, 0.6653], ["O", 0.8136, 0.7336, 0.6095], ["O", 0.608, 0.1114, 0.4702], ["O", 0.878, 0.8777, 0.475], ["O", 0.5613, 0.7015, 0.8447], ["Zr", 0.5526, 0.5334, 0.694], ["Zr", 0.5372, 0.7914, 0.7779], ["O", 0.2674, 0.4001, 0.9556], ["O", 0.2847, 0.7076, 0.6239], ["O", 0.1236, 0.2658, 0.7129], ["Zr", 0.2346, 0.1313, 0.7265], ["Y", 0.2099, 0.2083, 0.9279], ["O", 0.5454, 0.5077, 0.8891], ["Zr", 0.1321, 0.921, 0.9099], ["O", 0.0169, 0.3116, 0.561]]}, "definitions": "The barrier for holes is the channel's valence edge less the insulator's, and that for electrons is the insulator's conduction edge less the channel's. By our own rule, the glass's valence edge passes over one filled level for every 20 anions, which in oxides usually puts it 0.2 to 0.7 eV under the highest, and with nitrogen can put it further. Its conduction edge passes over up to as many empty levels that are spread over fewer than ten atoms.", "run_times": ["r²SCAN and HSE06 on the channel's crystal in our DFT code (8 atoms): 44 s on 16 vCPUs (Intel Xeon).", "melt, quench and vibrations of the glass with PET-MAD, 6 runs (99 atoms): 1,968 to 2,516 s each on 4 vCPUs (AMD EPYC).", "r²SCAN relaxation of the glass in our DFT code, 6 runs (99 atoms): 97 to 996 s each on 16 vCPUs (AMD EPYC, Intel Xeon).", "levels of the glass in our DFT code, once with HSE06 and twice with dielectric-dependent PBE0, 6 runs (99 atoms): 216 to 471 s each on 16 vCPUs (AMD EPYC, Intel Xeon).", "melt and quench of the insulator on the channel with PET-MAD, 10 runs (225 atoms): 667 to 1,393 s each on 16 vCPUs (AMD EPYC, Intel Xeon).", "r²SCAN relaxation of the stack in our DFT code, 10 runs (225 atoms): 245 to 589 s each on 16 vCPUs (AMD EPYC, Intel Xeon)."]}